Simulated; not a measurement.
{"formula": "FeIr2", "space_group": "I4/mmm", "property": "band gap", "method": {"name": "HSE06, without phonons or spin–orbit coupling", "program": "dft", "known_error": "In our tests HSE06 closed several narrow gaps, of up to 0.3 eV, and an optical one of 0.75 eV. A zero can also be false where the real crystal has a lower symmetry."}, "notes": ["The remaining notes are on the crystal's structure and ground state.", "r²SCAN puts the magnetic metals Cr, Fe and Co too low in energy beside many of their compounds, so one that has been made can seem unstable, most of all where that element is among its competing phases.", "r²SCAN can give a metal moments that are too large, or that the real one lacks, and can choose the wrong order."], "structure": {"cell": {"a": 2.722, "c": 10.957}, "sites": [["Fe", "2a", 0, 0, 0], ["Ir", "4e", 0, 0, 0.3379]], "relaxed_in": "r²SCAN", "starting_structure": "a calculated one from the Alexandria database"}, "values": {"band_gap_eV": 0.0}, "ground_state": {"method": "r²SCAN", "program": "dft", "energy_above_hull_meV_per_atom": 70, "band_gap_eV": 0.0, "band_gap_with_spin_orbit_eV": 0.0, "magnetic_order": "antiferromagnetic"}, "notes_on_the_results": {"notes": ["The remaining notes are on the crystal's structure and ground state.", "Another structure of this formula, one from Alexandria in space group C2/m, lies 20 meV per atom below the crystal."]}, "run_times": {"this_property": ["HSE06 single point with band energies (6 atoms, 300 k-points, bands at 5 k-points, spin-polarised): 33 s on 16 vCPUs (AMD EPYC).", "HSE06 single point (6 atoms, 300 k-points, spin-polarised): 17 s on 16 vCPUs (AMD EPYC).", "Together these used 13 vCPU-minutes."]}}